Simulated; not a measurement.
{"formula": "LiPu3Br8", "space_group": "R-3m", "property": "one free layer's structure and bands, and the energy to peel it off the crystal", "method": {"name": "r²SCAN+rVV10", "program": "dft", "known_error": "Layers with moments or a Hubbard U are all but untested against measurement, and in our tests of r²SCAN+rVV10 on others its exfoliation energies lay within the wide scatter of measurements for three crystals and 35% under the one measurement for a fourth, and of gapless layers only graphene has been compared, whose work function it put 0.3 eV too low."}, "notes": ["The layer's values leave out spin–orbit coupling.", "The free layer keeps the order of spins that it has within the crystal, and no other was tried.", "Without a Hubbard U, r²SCAN can turn an insulating oxide or halide with moments into a metal, so the real layer may have a gap.", "With f moments and little or no gap, the free layer can settle with other f orbitals filled than the crystal has, which isn't checked directly, and which probably made an exfoliation energy about 75% too large in one test.", "The shortest contact between the crystal's layers is Br–Br.", "The layer was relaxed with about 14 Å of vacuum between its images, keeping its symmetry, and wasn't tested for distortions or unstable vibrations. Its cell is converged to about 0.3% by its stress, with any steps made between relaxations in fixed cells.", "The space group and the ground state are the bulk crystal's, as are the sizes of the errors in the later notes, though their warnings about the method hold for the layer too.", "The remaining notes are on the crystal's structure and ground state.", "A partly filled 5f shell has several states in r²SCAN, and a calculation can end in one that is up to 0.1 eV per atom above the lowest, with another gap and another ranking of the magnetic orders. In our tests, r²SCAN's volumes for metals with moments on plutonium ran from 6% too small to 10% too large. In our tests, r²SCAN put plutonium's dihalides, Pu₂Cl₅ and Pu₂Br₅ 50 to 150 meV per atom below mixtures of the metal and the trihalide. That is doubtful, since a study of the phase diagram of Pu and PuCl₃ found no lower chloride (Los Alamos report LADC-5728).", "The ground state's moments on plutonium are the spins alone, without the orbital moments that spin–orbit coupling brings. The real moments on plutonium, and their order, may be quite different, and in many such metals they vanish.", "DFT can miss strong correlation in the 5f bands of plutonium, so the real states at the Fermi level may be quite different.", "Without a U, r²SCAN+rVV10 can turn an insulating oxide or halide with moments into a metal.", "r²SCAN+rVV10 can give a metal moments that are too large, or that the real one lacks, and can choose the wrong order."], "caution": "The crystal's structure or ground state is in some doubt; see the notes after the results.", "structure": {"free_layer": {"layer_group_in_its_standard_setting": "p-3m1", "cell": {"a": 8.451, "b": 8.451, "gamma": 120.0}, "columns": ["element", "x", "y", "height_Å", "moment_within_its_sphere_μB"], "atoms": [["Li", 0.0, 0.0, 0.0, 0.0], ["Pu", 0.0, 0.5, 0.0, 5.28], ["Pu", 0.5, 0.0, 0.0, 5.28], ["Pu", 0.5, 0.5, 0.0, 5.28], ["Br", 0.6667, 0.3333, -1.701, -0.03], ["Br", 0.1588, 0.3177, -1.561, -0.03], ["Br", 0.1588, 0.8412, -1.561, -0.03], ["Br", 0.6823, 0.8412, -1.561, -0.03], ["Br", 0.3177, 0.1588, 1.561, -0.03], ["Br", 0.8412, 0.1588, 1.561, -0.03], ["Br", 0.8412, 0.6823, 1.561, -0.03], ["Br", 0.3333, 0.6667, 1.701, -0.03]], "relaxed_in": "r²SCAN+rVV10"}, "bulk_crystal": {"cell": {"a": 8.524, "c": 18.55}, "sites": [["Li", "3a", 0, 0, 0], ["Pu", "9e", 0.5, 0, 0], ["Br", "6c", 0, 0, 0.2444], ["Br", "18h", 0.159, 0.841, 0.0829]], "relaxed_in": "r²SCAN+rVV10", "starting_structure": "a calculated one from the Alexandria database"}}, "values": {"exfoliation_energy_meV_per_Å2": 11.4, "exfoliation_energy_meV_per_atom": 60, "layer_band_gap_eV": 0.0, "layer_states_at_fermi_level_per_eV_per_atom": 0.43, "layer_gap_of_one_spin_eV": 5.35, "layer_work_function_eV": 3.97, "layer_magnetic_order": "ferromagnetic", "layer_net_moment_μB_per_formula_unit": 17.0, "layer_thickness_between_outermost_nuclei_Å": 3.4, "layer_strain_when_freed_percent": -0.9, "layer_spacing_in_the_crystal_Å": 6.18, "shortest_contact_between_layers_Å": 3.81}, "ground_state": {"method": "r²SCAN+rVV10", "program": "dft", "energy_above_hull_meV_per_atom": 36, "magnetic_order": "ferromagnetic", "kind_of_order_is_decided_in_this_method": false}, "notes_on_the_results": {"notes": ["The layer is a half-metal, whose Fermi level lies in the gap of one spin.", "The remaining notes are on the crystal's structure and ground state.", "The magnetic order is undecided, since the lowest states are too close to rank with confidence.", "Spin–orbit coupling takes the ground state's density of states at the Fermi level from 0.47 to 0.59 per eV per atom."]}, "run_times": {"this_property": ["r²SCAN+rVV10 single point, 10 runs (12 atoms, spin-polarised): from 63 s to 22 min (both of those: 539 k-points) on 16 vCPUs, summing to 69 min.", "r²SCAN+rVV10 relaxation in a fixed cell, 3 runs (12 atoms, 49 k-points, spin-polarised, cell with vacuum): from 69 s to 3.2 min (both of those: 3 steps) on 16 vCPUs, summing to 6.5 min.", "r²SCAN+rVV10 single point with band energies, 2 runs (12 atoms, 49 k-points, spin-polarised, cell with vacuum): 1.7 min (bands at 41 k-points) and 2.4 min (bands at 51 k-points) on 16 vCPUs (Intel Xeon).", "Together these used 21 vCPU-hours."]}}